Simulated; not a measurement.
{"material": "amorphous Hf₆₅Ta₃₅ oxide", "nominal_atomic_percent": {"Hf": 20.47, "O": 68.5, "Ta": 11.02}, "how_its_cells_were_made": "The learned potential PET-MAD-S 1.6 cooled 6 melts of about 100 atoms (starting temperature 4400 to 4500 K) at 96 to 99 K/ps, with its pressure corrected to DFT's, to 45% of their starting temperature, and then to 300 K in a few ps. VASP, in r²SCAN+rVV10 without spin, then relaxed each glass's atoms and volume at 0 K. Springs kept the hot anions from pairing. So fast a quench leaves more disorder than a real glass has, and the composition may really crystallise or unmix.", "cells": 6, "density": {"method": "The volume that VASP's r²SCAN+rVV10 gave after the learned potential's quench.", "known_error": "It was 4% from the measured density (root mean square) in 45 oxide glasses and dense films.", "g_per_cm3": 9.0}, "thermal_conductivity": {"method": "Calculated by the harmonic theory of Allen and Feldman, in r²SCAN+rVV10 without spin, by our plane-wave PAW DFT code. That relaxed each cell's atoms again at its volume, to 0.003 eV/Å, and found its force constants by perturbation theory, at 500 eV and Γ. They were interpolated to 4×4×4 wavevectors, with the long-ranged forces of the Born charges. A mode's diffusivity sums its couplings to the others by the heat flux, and we gave that sum's delta function a Gaussian's standard deviation of 1.1 to 1.2 meV, which is four spacings of the lower half of the modes. The modes have Bose–Einstein statistics, and the structure is frozen at every temperature. Anharmonicity, the long free paths of sound waves, any electrons' heat and a film's interfaces are left out.", "known_error": "It usually reads low, and it failed its check on films. For about 55 bulk oxide glasses at room temperature, it gave a median 0.8 of the measured value, and 0.65 to 1.1 for eight in ten. About a quarter of those were measured as diffusivities, which we multiplied by our own heat capacities. For 19 oxide and nitride films the median was 0.8 too, but that range was 0.5 to 1.6, and it predicted the changes between one laboratory's films no better than assuming none. In–Zn and In–Ga–Zn oxides read 0.45 to 0.75, and no oxide of Hf or Zr could be checked. Other temperatures are nearly unchecked, and the cold values can be much lower still, as Si₃N₄'s was at 100 K.", "numerical_tests": "In tests on three to fourteen oxide cells each, other k-points, a higher cutoff or HSE06 moved the value at 300 K by under 2%. Twice the atoms moved Al₂O₃'s by 2%, and SiO₂'s by −1 ± 8%. VASP's force constants, with our own sum, agreed within 3% in two cells.", "cautions": ["Some of these results are doubtful; see the notes after them."], "at_300_k_w_per_m_k": 0.817, "its_standard_error_over_the_cells": 0.02, "by_cell_at_300_k_w_per_m_k": {"1": 0.848, "2": 0.799, "3": 0.841, "4": 0.733, "5": 0.826, "6": 0.853}, "thermal_diffusivity_at_300_k_mm2_per_s": 0.328, "by_temperature_w_per_m_k": {"100 K": 0.4, "150 K": 0.549, "200 K": 0.665, "250 K": 0.752, "300 K": 0.817, "400 K": 0.9, "500 K": 0.947, "600 K": 0.976}, "notes_on_the_results": {"cautions": ["In cells 1 and 5, some interpolated modes away from Γ are imaginary, and are left out.", "In cells 1 and 5, halving or doubling the Gaussian changes the value at 100 K by 12 to 14%."]}}, "minimum_thermal_conductivity": {"method": "Cahill and Pohl's formula, for comparison, with the speeds of sound from Voigt's averages of VASP's r²SCAN+rVV10 elastic constants. For those a learned potential proposed how the ions follow a strain.", "known_error": "For about 75 oxides and nitrides, the value at 300 K was a median 1.0 times the measured one, and 0.7 to 1.6 for eight in ten. Such cells' Young's moduli average about a fifth under the measured ones, so the speeds are probably a tenth low.", "longitudinal_and_transverse_speeds_km_per_s": [4.46, 2.4], "at_300_k_w_per_m_k": 0.88, "at_high_temperature_w_per_m_k": 0.96}, "thermodynamics": {"method": "Our harmonic sums over the same r²SCAN+rVV10 modes of our DFT code, at constant volume.", "known_error": "They weren't checked against measurements. They leave out anharmonicity, expansion, the glass transition and the configurational entropy.", "heat_capacity_j_per_g_k": {"100 K": 0.118, "150 K": 0.174, "200 K": 0.218, "250 K": 0.251, "300 K": 0.276, "400 K": 0.309, "500 K": 0.328, "600 K": 0.339}, "vibrational_entropy_at_300_k_j_per_k_and_mole_of_atoms": 20.1, "zero_point_energy_mev_per_atom": 69.6}, "vibrations": {"method": "Our sums over the same harmonic r²SCAN+rVV10 modes and Allen–Feldman diffusivities of our DFT code, with the cells pooled. A participation ratio is 1 where all atoms share a mode's energy equally.", "known_error": "They weren't checked against measurements. In four cells of various glasses, VASP's wavenumbers agreed within about 5 cm⁻¹ (root mean square). So small a cell describes the lowest band poorly, and overstates a localised mode's participation ratio.", "columns": ["per cent of the modes", "their mean diffusivity in mm²/s", "per cent of the conductivity at 300 K", "their mean participation ratio at Γ", "per cent of the infrared intensity at Γ, by the Born charges of every cell"], "by_wavenumber_per_cm": {"0 to 50": [1.9, 0.822, 6.4, 0.2, 0.1], "50 to 100": [8.3, 0.457, 15.2, 0.25, 0.6], "100 to 150": [9.9, 0.373, 14.6, 0.28, 1.5], "150 to 200": [9.3, 0.305, 10.9, 0.33, 3.1], "200 to 250": [8.2, 0.242, 7.4, 0.35, 5.0], "250 to 300": [6.8, 0.26, 6.2, 0.35, 9.5], "300 to 350": [6.5, 0.3, 6.5, 0.33, 12.9], "350 to 400": [6.8, 0.306, 6.5, 0.34, 11.6], "400 to 450": [6.6, 0.301, 5.8, 0.32, 8.7], "450 to 500": [6.4, 0.28, 4.8, 0.29, 10.0], "500 to 550": [5.4, 0.277, 3.7, 0.26, 8.3], "550 to 600": [5.1, 0.281, 3.2, 0.24, 6.5], "600 to 650": [4.4, 0.309, 2.8, 0.25, 7.1], "650 to 700": [3.7, 0.325, 2.2, 0.25, 5.1], "700 to 750": [2.8, 0.344, 1.6, 0.25, 2.9], "750 to 800": [2.6, 0.295, 1.1, 0.21, 2.4], "800 to 850": [2.1, 0.234, 0.6, 0.16, 1.6], "850 to 900": [1.8, 0.18, 0.4, 0.09, 1.9], "900 to 950": [1.1, 0.09, 0.1, 0.05, 1.1], "950 to 1000": [0.2, 0.024, 0.0, 0.03, 0.2]}}, "dielectric_response": {"method": "Perturbation theory in r²SCAN+rVV10 by our DFT code, on a shifted 2×2×2 mesh, with the ions' part from the harmonic modes at Γ. One soft mode can dominate that part in a cell, so these are medians over every cell.", "known_error": "These weren't themselves checked against measurements. In 356 oxide cells both constants were a median 2% above those of a method in VASP, whose static constant erred by about 25% against measured oxides. That one was 1.6 to 1.8 times too high for five of nine films with much La or Zr, and only 0.4 to 0.6 of the four highest measured constants, those of Nb₂O₅, SrTa₂O₆, LaLuO₃ and a bismuth borate.", "electronic_dielectric_constant": 4.48, "static_dielectric_constant": 20.0, "mean_born_charges_e": {"Hf": 5.16, "O": -2.49, "Ta": 5.91}}, "run_times": ["r²SCAN+rVV10 relaxation, perturbation theory with a field and Allen–Feldman sums in our DFT code, 6 runs (98 to 102 atoms): 698 to 950 s each on 16 vCPUs (AMD EPYC)."]}